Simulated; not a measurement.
{"formula": "Ag2MgInF7", "space_group": "Imma", "property": "Seebeck coefficient against doping and temperature", "of": {"carriers": "holes"}, "method": {"name": "Boltzmann equation at a constant relaxation time, on HSE06's bands with spin–orbit coupling, as our own script fitted them to its levels and r²SCAN's", "program": "The DFT code and BoltzTraP2 26.3.1", "known_error": "In our only tests with gaps over 1 eV in r²SCAN, on three oxides and TiCoSb, whose gaps reach 2.2 eV, it fell short of all 14 measured coefficients, typically by a third."}, "notes": ["BoltzTraP2 interpolated the bands from 98 k-points that symmetry leaves distinct, and misses further points near the edges by about 1 meV.", "Each mass is that of one parabolic band with as many holes and the same conductivity or Seebeck coefficient.", "The values without an axis are for grains of all orientations side by side.", "While one sign of carrier conducts, the coefficient depends on how the relaxation time changes with energy, and not on its length. The second set of values has scattering in proportion to the density of states, which in doped crystals missed measurements by more, nearly always falling short, and sometimes had the wrong sign.", "Doping only moves the Fermi level in the static crystal's bands, which is crude at 10²¹ per cm³. Phonon drag and polarons are left out, and whether the crystal can be so doped or so heated isn't calculated.", "The remaining notes are on the crystal's structure and ground state.", "r²SCAN puts Cu's and Ag's filled d levels too high, so such a compound's gap is typically 1 to 2 eV too narrow, and can close."], "caution": "Some of these results are doubtful; see the notes after them.", "structure": {"cell": {"a": 7.466, "b": 10.582, "c": 7.803}, "sites": [["Ag", "4a", 0, 0, 0], ["Ag", "4c", 0.25, 0.25, 0.25], ["Mg", "4d", 0.25, 0.25, 0.75], ["In", "4b", 0, 0, 0.5], ["F", "4e", 0, 0.25, 0.8153], ["F", "8h", 0, 0.1012, 0.269], ["F", "16j", 0.2073, 0.1191, 0.5709]], "relaxed_in": "r²SCAN", "starting_structure": "a calculated one from the Materials Cloud three-dimensional crystals database, as copied in the data set Massive Atomic Diversity"}, "values": {"net_doping_per_cm3": [1e+18, 1e+19, 1e+20, 1e+21], "seebeck_coefficient_microvolt_per_K": {"300 K": [838, 640, 441, 242], "600 K": [861, 663, 464, 263], "900 K": [880, 682, 483, 283]}, "seebeck_coefficient_with_scattering_by_density_of_states_microvolt_per_K": {"300 K": [874, 676, 478, 279], "600 K": [897, 698, 500, 299], "900 K": [923, 724, 526, 326]}, "seebeck_coefficient_by_axis_microvolt_per_K": {"a": {"300 K": [853, 655, 457, 260], "600 K": [898, 699, 501, 302], "900 K": [935, 737, 538, 340]}, "b": {"300 K": [829, 631, 432, 232], "600 K": [842, 644, 445, 243], "900 K": [844, 645, 446, 243]}, "c": {"300 K": [837, 638, 440, 241], "600 K": [846, 648, 449, 246], "900 K": [844, 646, 447, 244]}}, "conductivity_over_relaxation_time_1e18_per_ohm_m_s": {"300 K": [0.00064, 0.0064, 0.064, 0.61], "600 K": [0.00053, 0.0053, 0.052, 0.51], "900 K": [0.00047, 0.0047, 0.047, 0.46]}, "conductivity_over_relaxation_time_by_axis_1e18_per_ohm_m_s": {"a": {"300 K": [0.00051, 0.0051, 0.051, 0.5], "600 K": [0.0005, 0.005, 0.05, 0.5], "900 K": [0.00056, 0.0056, 0.056, 0.56]}, "b": {"300 K": [0.00084, 0.0084, 0.084, 0.8], "600 K": [0.00063, 0.0063, 0.063, 0.61], "900 K": [0.00049, 0.0049, 0.049, 0.47]}, "c": {"300 K": [0.00057, 0.0057, 0.057, 0.55], "600 K": [0.00045, 0.0044, 0.044, 0.43], "900 K": [0.00035, 0.0035, 0.035, 0.34]}}, "fermi_level_below_the_valence_band_top_eV": {"300 K": [-0.21, -0.15, -0.09, -0.03], "600 K": [-0.45, -0.33, -0.21, -0.08], "900 K": [-0.69, -0.51, -0.33, -0.15]}, "conductivity_mass_in_electron_masses": {"300 K": [44, 44, 44, 46], "600 K": [54, 54, 54, 55], "900 K": [60, 60, 61, 62]}, "seebeck_mass_in_electron_masses": {"300 K": [14, 14, 14, 14], "600 K": [8.6, 8.6, 8.6, 8.1], "900 K": [6.7, 6.7, 6.6, 6.4]}, "highest_power_factor_over_relaxation_time_1e10_W_per_m_K2_s": {"300 K": 3.6, "600 K": 3.5, "900 K": 3.7}, "doping_at_that_power_factor_per_cm3": {"300 K": 1e+21, "600 K": 1e+21, "900 K": 1e+21}, "seebeck_coefficient_at_that_power_factor_microvolt_per_K": {"300 K": 242, "600 K": 263, "900 K": 283}, "gap_of_these_bands_eV": 3.38}, "ground_state": {"method": "r²SCAN", "program": "dft", "energy_above_hull_meV_per_atom": 9, "magnetic_order": "none"}, "notes_on_the_results": {"notes": ["The holes are so heavy that they may hop rather than move in bands, which the calculation assumes.", "The bands are r²SCAN's, corrected by a fit to HSE06's own levels at 36 k-points. Near the edges the fit misses a point that is left out of it by about 1 meV, on average.", "The bands have a gap of 3.38 eV, against a gap of 1.82 eV in r²SCAN with spin–orbit coupling.", "Within 0.3 eV of their top, the valence bands have maxima at the zone-boundary point k = (0, 1, 0) (one valley), at Γ (one valley, 0.02 eV lower) and at Γ (one valley, 0.20 eV lower). Here k is in the reciprocal axes of the conventional cell. Valleys with a barrier of under 15 meV between them count as one.", "The highest power factor is sought among the dopings of 10¹⁷ to 10²¹ per cm³ that give the coefficient the carriers' own sign, and leave the Fermi level within 0.5 eV of the gap. At 300, 600 and 900 K it is still rising at one of those limits."]}, "run_times": {"this_property": ["r²SCAN+SOC single point with band energies, 5 runs (22 atoms, 3×3×3 k-mesh): from 12 s (bands at 6 k-points) to 28 s (bands at 40 k-points) on 16 vCPUs (AMD EPYC), summing to 2.0 min.", "Gaussian-process model of a hybrid's correction to the bands, 3 runs: 1 to 2 s each on 4 vCPUs (Intel Xeon), summing to 4 s.", "HSE06+SOC single point with band energies, 5 runs (22 atoms, 16 k-points, bands at 6 k-points, light settings): 67 to 88 s each on 32 vCPUs (AMD EPYC), summing to 6.3 min.", "BoltzTraP2, band interpolation and Boltzmann transport (22 atoms, 17 bands, 98 irreducible k-points): 5 s on 4 vCPUs (Intel Xeon).", "BoltzTraP2, band interpolation and search for valleys (22 atoms, 17 bands, 98 irreducible k-points): 3 s on 4 vCPUs (Intel Xeon).", "Together these used 3.9 vCPU-hours."]}}